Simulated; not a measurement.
{"formula": "Ca2PtAu", "space_group": "Amm2", "property": "optical response and colour of a metal", "method": {"name": "r²SCAN", "program": "dft", "known_error": "In our tests on 21 metals, its reflectance near 633 nm missed the measured one by 4 percentage points in the median, but by 19 to 28 in copper, TiN and AuAl₂, and in an earlier test by 38 in VN."}, "notes": ["The spectrum is that of independent particles, without local fields or spin–orbit coupling. The free electrons' damping isn't calculated, but taken as 0.1 eV. The transitions between bands are smeared by 0.1 eV, and their lifetimes, which would smooth peaks and dips, are left out.", "A reflectance is a flat surface's at normal incidence, and the colour is that of its mirror reflection in daylight. They and ε are means over polarisations. The film is free-standing and has that mean ε, and the sunlight is AM1.5G. The sphere is far smaller than the wavelength, and a value for a range is a mean over photon energy. The dip is the lowest clear local minimum from 390 to 750 nm, and its place is only rough.", "r²SCAN puts the filled d bands of Au too high, so any transitions from them begin too low, in a true metal by some tenths of an eV.", "The lowest plasmon is taken as the first energy at which ε₁ rises through zero with an ε₂ under 2, or under 5 if that zero is sharp. The strongest peak of energy loss can lie far higher."], "caution": "The crystal's structure or ground state is in some doubt; see the notes after the results.", "values": {"unscreened_plasma_energy_of_free_electrons_eV": 4.53, "least_unscreened_plasma_energy_over_polarisations_eV": 3.59, "polarisation_of_plasmon_and_onset": "along a", "lowest_plasmon_eV": 1.26, "interband_onset_eV": null, "width_of_clear_window_above_plasmon_eV": 0.0, "reflectance_percent": {"450 nm": 46, "550 nm": 51, "633 nm": 46, "650 nm": 45}, "permittivity_at_633_nm": {"ε1": 4.5, "ε2": 16}, "dip_in_reflectance": {"wavelength_nm": 420, "reflectance_percent": 45}, "interband_ε2": {"0.5 eV": 7.3, "0.75 eV": 7.5, "1 eV": 11, "1.25 eV": 8.5, "1.5 eV": 11, "2 eV": 16, "3 eV": 11, "5 eV": 4.6}, "colour_CIELAB": {"L*": 76, "a*": -3, "b*": 4, "C*": 5}, "sunlight_absorbed_by_an_opaque_piece_percent": 49, "daylight_through_a_10_nm_film_percent": 29, "width_of_hyperbolic_range_eV": 0.0, "absorption_of_a_small_sphere_in_water_um2_per_um3": {"400 to 700 nm": 18, "700 to 1350 nm": 9.7}, "mean_interband_ε2_from_800_to_2500_nm": 9.0}, "structure": {"cell": {"a": 4.452, "b": 3.98, "c": 10.793}, "sites": [["Ca", "2a", 0, 0, 0], ["Ca", "2b", 0.5, 0, 0.2815], ["Pt", "2a", 0, 0, 0.7208], ["Au", "2b", 0.5, 0, 0.5628]], "relaxed_in": "r²SCAN", "starting_structure": "a calculated one from the Alexandria database"}, "ground_state": {"method": "r²SCAN", "program": "dft", "energy_above_hull_meV_per_atom": 10, "magnetic_order": "none"}, "notes_on_the_results": {"notes": ["The free electrons' plasma energy is 4.53 eV (5.5 along a, 4.4 along b and 3.6 along c). The plasmon is given for light polarised along a, where the crystal conducts best. With the transitions between bands, the lowest plasmon lies at 1.26 eV, where that polarisation's ε₁ rises through zero and ε₂, with the free electrons' part, is 4.1. With such a loss a zero counts only if its width is under a fifth of its energy, and this one's width is 0.15 eV, which depends on the assumed damping. By axis, the lowest plasmons are: 1.26 eV along a, none under 8 eV (a zero at 1.39 eV is too damped) along b and none under 8 eV (a zero at 0.68 eV is too damped) along c.", "Up to 8 eV, the mean ε₂ of the transitions between bands has local peaks of 12 at 1.0 eV and 17 at 2.1 eV. For light polarised along a, the ε₂ of the transitions between bands is already over 1 at 0.3 eV, the lowest energy that is looked at, so no onset is given. It is over 1 at the plasmon, so no clear window, in which it would stay under 1, opens there.", "At 633 nm, by axis, ε is 0.52 + 22i along a, 9.7 + 9.1i along b and 3.2 + 16i along c. Depending on the polarisation, it reflects 54% along a, 36% along b and 47% along c, a contrast of 19 points by the unrounded values.", "Between 0.5 and 5 eV, a small sphere of it in water absorbs with its most prominent peak at 1.21 eV, where its cross-section for each volume is 18 μm² per μm³ and ε is −2.8 + 4.4i for the polarisation that absorbs most. By 5 eV that cross-section has risen further, to 83. The sphere's plasmon needs ε₁ near −3.5 and a small ε₂.", "From 3.80 eV to 7.22 eV, ε₁ is negative for one polarisation and positive for another, and that is the widest of several such stretches. But to count as hyperbolic it has to be larger in size than ε₂ in both, and no such range is 0.05 eV wide. Within that stretch it comes nearest at 6.20 eV, where ε is −0.96 + 2.5i along a, 0.98 + 3.7i along b and −0.79 + 3.9i along c.", "The remaining notes are on the crystal's structure and ground state.", "The crystal lies 10 meV per atom above another structure of this formula, one from Alexandria in space group P2_1/m."]}, "run_times": {"this_property": ["r²SCAN single point with independent-particle optics (4 atoms, 672 k-points, 43 empty bands, k·p interpolation between the k-points): 17 min on 4 vCPUs (AMD EPYC)."]}}